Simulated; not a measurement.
{"formula": "Rb2SrPaTe4", "space_group": "P2/m", "property": "band gap", "method": {"name": "HSE06, without phonons or spin–orbit coupling", "program": "dft", "known_error": "We have no test on such magnets, and in our tests on four magnetic dioxides of actinides HSE06 missed the measured gap by 0.3 eV on average."}, "notes": ["Whether the gap is direct is judged in the zone of the magnetic cell, which is 4 times as large as the crystal's primitive cell and folds its bands.", "Spin–orbit coupling, which is left out, splits a partly filled f shell, and may change this gap markedly.", "The remaining notes are on the crystal's structure and ground state.", "Few compounds of Pa have been made, so a missing competing phase is likelier than usual.", "A partly filled 5f shell has several states in r²SCAN, and a calculation can end in one that is up to 0.1 eV per atom above the lowest, with another gap and another ranking of the magnetic orders.", "r²SCAN+rVV10 can choose the wrong magnetic order, or give one to a crystal that really has none."], "caution": "The crystal's structure or ground state is in some doubt; see the notes after the results.", "structure": {"cell": {"a": 8.121, "b": 4.674, "c": 8.81, "beta": 107.58}, "sites": [["Rb", "1a", 0, 0, 0], ["Rb", "1e", 0.5, 0.5, 0], ["Sr", "1f", 0, 0.5, 0.5], ["Pa", "1g", 0.5, 0, 0.5], ["Te", "2m", 0.2575, 0, 0.709], ["Te", "2n", 0.2813, 0.5, 0.295]], "relaxed_in": "r²SCAN+rVV10", "starting_structure": "a calculated one from the Alexandria database"}, "values": {"band_gap_eV": 2.08, "gap_type": "direct", "least_direct_gap_eV": 2.08, "band_gap_with_spin_orbit_eV": null}, "ground_state": {"method": "r²SCAN+rVV10", "program": "dft", "energy_above_hull_meV_per_atom": 1, "band_gap_eV": 0.83, "band_gap_with_spin_orbit_eV": 0.62, "magnetic_order": "antiferromagnetic"}, "notes_on_the_results": {"notes": ["HSE06 with spin–orbit coupling isn't set up here for magnets. The change that the coupling makes in r²SCAN+rVV10 would leave a gap of 1.88 eV, but what it does to this partly filled shell there needn't hold in HSE06.", "The remaining notes are on the crystal's structure and ground state.", "The ground state's moments on protactinium are the spins alone, without the orbital moments that spin–orbit coupling brings. The real moments on protactinium, and their order, may be quite different, or they may vanish.", "The ground state's band edges weren't searched for again with spin–orbit coupling, so its gap with that may be too wide."]}, "run_times": {"this_property": ["HSE06 single point with band energies, 2 runs (32 atoms, 4 k-points, bands at 4 k-points, spin-polarised): 18 to 25 min each on 32 vCPUs (Intel Xeon).", "PBEsol+U single point, 2 runs (32 atoms, 3 k-points, spin-polarised): 40 s to 2.6 min each on 4 vCPUs (Intel Xeon).", "PBEsol+U single point (32 atoms, 3 k-points, spin-polarised): 2.5 min on 16 vCPUs (Intel Xeon).", "PBEsol+U search for the lowest filling of the orbitals (32 atoms, 3 k-points, spin-polarised, light settings): 10 min on 16 vCPUs (Intel Xeon).", "Together these used 27 vCPU-hours."]}}